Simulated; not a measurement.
{"formula": "AgAlGeS4", "space_group": "I-4", "property": "band gap", "method": {"name": "HSE06, without phonons or spin–orbit coupling, but for the values that name the coupling", "program": "dft", "known_error": "In our tests on 80 compounds of Cu or Ag, HSE06 missed the measured gap by 0.35 eV on average, and was usually too narrow."}, "notes": ["HSE06's band edges were sought on its k-mesh, at points where the ground state's bands lie at or near their edges, and where its own levels pointed to a narrower gap. So a place that symmetry doesn't fix is usually taken from those bands, and is only rough.", "Coordinates of k are in the reciprocal axes of the conventional cell."], "structure": {"cell": {"a": 5.74, "c": 9.655}, "sites": [["Ag", "2a", 0, 0, 0], ["Al", "2b", 0, 0, 0.5], ["Ge", "2c", 0, 0.5, 0.25], ["S", "8g", 0.2149, 0.2435, 0.3668]], "relaxed_in": "r²SCAN", "starting_structure": "a calculated one from the Alexandria database"}, "values": {"band_gap_eV": 3.36, "gap_type": "indirect", "valence_top_at": "near k = (0.64, 0.06, 0)", "conduction_bottom_at": "Γ", "least_direct_gap_eV": 3.6, "least_direct_gap_at": "Γ", "band_gap_with_spin_orbit_eV": 3.34}, "ground_state": {"method": "r²SCAN", "program": "dft", "energy_above_hull_meV_per_atom": 8, "band_gap_eV": 2.59, "magnetic_order": "none"}, "notes_on_the_results": {"notes": ["The gap with spin–orbit coupling is HSE06's, less the 0.02 eV that the coupling takes from the gap in r²SCAN on this structure."]}, "run_times": {"this_property": ["HSE06 single point with band energies (7 atoms, 4×4×4 k-mesh, bands at 3 k-points): 34 s on 16 vCPUs (AMD EPYC).", "r²SCAN+SOC single point with band energies (7 atoms, 4×4×4 k-mesh, with a search for the band edges over many further k-points): 13 s on 16 vCPUs (AMD EPYC).", "Together these used 13 vCPU-minutes.", "Of these, the runs added for a study of the band edges with spin–orbit coupling (methods run: r²SCAN+SOC) used 3.5 vCPU-minutes.", "A calculation may also rest on runs that weren't added for it."]}}